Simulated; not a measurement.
{"formula": "RbPtP", "space_group": "P-6m2", "property": "relaxed structure and formation energy", "method": {"name": "r²SCAN+rVV10", "program": "dft"}, "notes": ["A learned potential took the relaxation's first steps, and DFT finished it. No distortion of lower symmetry was looked for, except any that an order of spins or orbitals brings, so the crystal may be unstable against one.", "The values with spin–orbit coupling rest on a further run, with no atom moved. All the others leave it out.", "The hull is built from a list of measured and predicted phases of these elements, in the same method. Most of those were relaxed by a learned potential and then loosely by DFT, which in a few left the potential's cell as it was.", "In our tests the cohesive energies of 22 transition metals missed by 0.4 eV per atom on average, and a compound carries its elements' errors in proportion.", "The states at the Fermi level are averaged over about 0.1 eV.", "The formation energy is relative to bcc Rb, fcc Pt and black P (measured enthalpies usually start from red P or else from white P, which lies higher)."], "caution": "Some of these results are doubtful; see the notes after them.", "structure": {"cell": {"a": 3.963, "c": 5.531}, "sites": [["Rb", "1a", 0, 0, 0], ["Pt", "1d", "1/3", "2/3", 0.5], ["P", "1f", "2/3", "1/3", 0.5]], "relaxed_in": "r²SCAN+rVV10", "before_relaxation": {"source": "a calculated one, made by putting other elements into a structure from the Materials Project or the Crystallography Open Database and relaxing it with the learned potential PET-OMat", "space_group": "P-6m2", "cell": {"a": 4.01, "c": 5.668}, "sites": [["Rb", "1a", 0, 0, 0], ["Pt", "1d", "1/3", "2/3", 0.5], ["P", "1f", "2/3", "1/3", 0.5]]}}, "values": {"formation_energy_eV_per_atom": -0.557, "energy_above_hull_meV_per_atom": 130, "cohesive_energy_eV_per_atom": 4.06, "band_gap_eV": 0.0, "states_at_fermi_level_per_eV_per_atom": 0.78, "unenhanced_sommerfeld_coefficient_mJ_per_K2_per_mol_of_atoms": 1.84, "density_g_per_cm3": 6.88, "volume_Å3_per_atom": 25.08, "magnetic_order": "none", "list_of_orders": [{"order": "parallel spins", "energy_meV_per_magnetic_atom": -2.1}, {"order": "no moments", "energy_meV_per_magnetic_atom": 0}], "formation_energy_with_spin_orbit_eV_per_atom": -0.551, "band_gap_with_spin_orbit_eV": 0.0, "states_at_fermi_level_with_spin_orbit_per_eV_per_atom": 0.53, "dimensions_of_bonding": 3, "is_polar": false, "nearest_neighbours_Å": {"Pt–P": 2.29, "Rb–Pt": 3.59}, "neighbours": {"Rb": "6 Pt at 3.59 Å, 6 P at 3.59 Å and 6 Rb at 3.96 Å [distorted RbP₆ trigonal prism]", "Pt": "3 P at 2.29 Å and 6 Rb at 3.59 Å [PtP₃ trigonal plane]", "P": "3 Pt at 2.29 Å and 6 Rb at 3.59 Å"}, "shortest_distances_of_other_pairs_Å": {"Pt–Pt": 3.96}, "lowest_mixture_of_other_formulas": [{"formula": "Rb3Pt3P2", "space_group": "R-3m", "share_of_atoms": 0.533, "formation_energy_eV_per_atom": -0.556, "structure_is_from": "Alexandria"}, {"formula": "Rb2PtP", "space_group": "P-3m1", "share_of_atoms": 0.267, "formation_energy_eV_per_atom": -0.574, "structure_is_by_analogy": true}, {"formula": "PtP2", "space_group": "Pa-3", "share_of_atoms": 0.2, "formation_energy_eV_per_atom": -0.797, "structure_is_from": "the Materials Project"}], "energy_above_that_mixture_meV_per_atom": 52}, "notes_on_the_results": {"notes": ["Through its 3 P, Pt shares corners with 6 Pt (Pt–P–Pt 120°). That count leaves out Rb.", "The crystal lies 130 meV per atom above another structure of this formula, one from Alexandria in space group P2_1/c. That structure has a formation energy of −0.687 eV per atom and 25.5 Å³ per atom, and is listed with 12 atoms in its primitive cell. On its own mesh of k-points, that structure's gap is zero in r²SCAN+rVV10.", "This is the lowest state found from six collinear starts. The list's distances and energies, per Pt, are from rougher runs with fewer k-points, on the structure relaxed from parallel spins. With the two compared states relaxed and with the full k-points, the lowest of them loses its moments.", "Spin–orbit coupling's change in the states at the Fermi level is so large that it may come from a sharp peak in the density of states, and is then unreliable."], "on_the_method": {"known_error": "On compounds with a large volume per atom in our tests, it missed measured formation enthalpies by 0.06 eV per atom and volumes by 1.7% on average. Its competing phases and elements may have used any of our builds. Put on one zero, their energies agreed within 0.13 meV per atom in nine of ten, but about one magnetic run in fifty ended in another state."}}, "run_times": {"relaxation_and_ground_state": ["r²SCAN+rVV10 single point, 10 runs: from 5 s (3 atoms, 648 k-points, light settings) to 15 s (3 atoms, 567 k-points, spin-polarised, light settings) on 4 vCPUs (Intel Xeon), summing to 92 s.", "r²SCAN+rVV10 single point (6 atoms, 432 k-points, spin-polarised, light settings): 13 s on 16 vCPUs (Intel Xeon).", "r²SCAN+rVV10 relaxation, 2 runs (3 atoms, 700 k-points, spin-polarised, 5 steps): 20 to 23 s each on 4 vCPUs (Intel Xeon).", "r²SCAN+rVV10 relaxation, 4 runs (3 atoms, 3,468 k-points, 5 steps): from 11 s to 33 s (spin-polarised) on 16 vCPUs (Intel Xeon), summing to 1.7 min.", "r²SCAN+rVV10 single point with band energies (3 atoms, 700 k-points, bands at 251 k-points): 8 s on 4 vCPUs (Intel Xeon).", "r²SCAN+rVV10 single point with density of states (3 atoms, 2,475 k-points): 13 s on 4 vCPUs (Intel Xeon).", "r²SCAN+rVV10+SOC single point with density of states (3 atoms, 2,475 k-points): 12 s on 16 vCPUs (Intel Xeon).", "Together these used 44 vCPU-minutes."]}}